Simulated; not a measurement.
{"material": "amorphous Si₅₄P₂₉Ba₁₇ oxide", "nominal_atomic_percent": {"Ba": 5.71, "O": 66.39, "P": 9.75, "Si": 18.15}, "how_its_cells_were_made": "The learned potential PET-MAD-S 1.6 cooled 6 melts of about 102 atoms (starting temperature 3800 to 4400 K) at 83 to 96 K/ps, with its pressure corrected to DFT's, to 45% of their starting temperature, and then to 300 K in a few ps. VASP, in r²SCAN+rVV10 without spin, then relaxed each glass's atoms and volume at 0 K. Springs kept the hot anions from pairing. So fast a quench leaves more disorder than a real glass has, and the composition may really crystallise or unmix.", "cell": "Number 2 of 6. One cell's values scatter about the glass's.", "atoms_in_the_cell": {"Ba": 6, "O": 69, "P": 10, "Si": 19}, "structure": {"method": "A learned potential's quench, last relaxed in r²SCAN+rVV10 by our DFT code.", "cubic_cell_side_angstrom": 11.524, "positions_angstrom": {"Ba": [[8.49, 3.55, 5.17], [10.81, 3.25, 1.16], [1.69, 4.15, 8.08], [5.12, 6.89, 0.63], [3.51, 6.32, 5.32], [6.57, 9.05, 2.9]], "O": [[4.53, 3.2, 1.78], [7.78, 7.84, 4.85], [6.76, 8.6, 6.99], [10.42, 11.37, 3.5], [10.86, 4.32, 3.67], [6.58, 1.68, 1.1], [3.06, 9.48, 0.73], [4.15, 8.59, 7.45], [9.21, 0.84, 1.41], [7.89, 0.5, 3.26], [8.34, 3.13, 2.54], [3.09, 10.51, 5.51], [1.54, 9.02, 7.74], [1.36, 10.58, 10.53], [8.97, 0.09, 8.39], [8.81, 2.07, 10.16], [1.53, 3.99, 11.06], [8.43, 6.71, 7.03], [5.88, 6.03, 9.85], [4.47, 1.94, 11.05], [2.82, 6.18, 11.42], [7.9, 8.81, 9.95], [5.97, 9.34, 0.2], [3.6, 3.75, 6.3], [1.02, 4.79, 5.65], [1.23, 8.11, 1.97], [3.84, 11.07, 10.28], [10.31, 7.0, 2.17], [10.43, 1.8, 5.1], [0.18, 1.05, 0.04], [0.89, 9.25, 5.2], [5.92, 2.5, 6.56], [6.08, 3.98, 11.3], [10.25, 5.78, 5.5], [3.01, 8.58, 9.8], [8.9, 9.91, 2.21], [2.14, 10.25, 3.06], [10.33, 4.14, 9.92], [0.8, 5.6, 1.29], [0.64, 6.45, 3.89], [5.24, 10.83, 6.68], [10.99, 10.49, 7.07], [11.49, 0.54, 9.09], [5.84, 9.95, 9.05], [7.94, 7.06, 1.31], [9.02, 3.16, 7.66], [7.84, 4.48, 9.64], [5.22, 10.88, 4.16], [9.77, 7.19, 9.41], [9.78, 5.86, 11.52], [5.6, 5.28, 2.75], [9.85, 8.35, 0.18], [0.56, 6.15, 10.33], [3.81, 8.11, 2.88], [5.25, 3.22, 4.16], [10.38, 9.75, 9.56], [4.19, 1.6, 8.48], [6.13, 6.31, 6.08], [2.08, 1.4, 9.9], [2.58, 6.56, 7.89], [3.24, 4.57, 3.4], [6.73, 1.37, 8.77], [0.38, 1.8, 2.94], [0.93, 0.32, 4.85], [7.51, 11.28, 10.61], [10.8, 7.94, 6.79], [4.05, 1.2, 5.44], [10.79, 5.6, 8.07], [5.56, 3.76, 8.86]], "P": [[9.36, 7.04, 0.91], [11.31, 1.13, 4.11], [9.16, 11.3, 2.58], [7.24, 7.32, 6.15], [1.54, 5.45, 11.38], [6.34, 4.64, 9.88], [11.5, 5.21, 4.67], [4.62, 4.19, 3.02], [4.47, 11.23, 5.37], [0.85, 0.52, 10.38]], "Si": [[2.63, 8.93, 2.21], [5.63, 2.29, 8.13], [9.05, 3.4, 9.2], [6.73, 9.83, 10.43], [7.89, 1.73, 2.06], [4.59, 2.76, 5.6], [3.69, 1.1, 9.94], [0.4, 6.81, 2.31], [9.45, 8.57, 10.13], [2.85, 9.87, 10.73], [0.3, 9.14, 6.72], [5.51, 9.44, 7.58], [8.03, 0.8, 9.52], [1.74, 10.47, 4.58], [10.42, 10.96, 8.49], [10.07, 6.53, 6.96], [10.54, 5.8, 9.81], [2.79, 8.08, 8.25], [5.44, 2.68, 0.56]]}}, "density": {"method": "The volume that VASP's r²SCAN+rVV10 gave after the learned potential's quench.", "known_error": "It was 4% from the measured density (root mean square) in 45 oxide glasses and dense films.", "g_per_cm3": 3.01}, "thermal_conductivity": {"method": "Calculated by the harmonic theory of Allen and Feldman, in r²SCAN+rVV10 without spin, by our plane-wave PAW DFT code. That relaxed the cell's atoms again at its volume, to 0.003 eV/Å, and found its force constants by perturbation theory, at 500 eV and Γ. They were interpolated to 4×4×4 wavevectors, with the long-ranged forces of the Born charges. A mode's diffusivity sums its couplings to the others by the heat flux, and we gave that sum's delta function a Gaussian's standard deviation of 1.4 meV, which is four spacings of the lower half of the modes. The modes have Bose–Einstein statistics, and the structure is frozen at every temperature. Anharmonicity, the long free paths of sound waves, any electrons' heat and a film's interfaces are left out.", "known_error": "It usually reads low, and it failed its check on films. For about 55 bulk oxide glasses at room temperature, it gave a median 0.8 of the measured value, and 0.65 to 1.1 for eight in ten. About a quarter of those were measured as diffusivities, which we multiplied by our own heat capacities. For 19 oxide and nitride films the median was 0.8 too, but that range was 0.5 to 1.6, and it predicted the changes between one laboratory's films no better than assuming none. In–Zn and In–Ga–Zn oxides read 0.45 to 0.75, and no oxide of Hf or Zr could be checked. Other temperatures are nearly unchecked, and the cold values can be much lower still, as Si₃N₄'s was at 100 K.", "at_300_k_w_per_m_k": 0.557, "along_x_y_and_z_at_300_k_w_per_m_k": [0.619, 0.471, 0.579], "by_temperature_w_per_m_k": {"100 K": 0.303, "150 K": 0.397, "200 K": 0.465, "250 K": 0.517, "300 K": 0.557, "400 K": 0.614, "500 K": 0.652, "600 K": 0.678}}, "dielectric_response": {"method": "Perturbation theory in r²SCAN+rVV10 by our DFT code, on a shifted 2×2×2 mesh, with the ions' part from the harmonic modes at Γ. One soft mode can dominate that part in a cell.", "known_error": "These weren't themselves checked against measurements. In 356 oxide cells both constants were a median 2% above those of a method in VASP, whose static constant erred by about 25% against measured oxides. That one was 1.6 to 1.8 times too high for five of nine films with much La or Zr, and only 0.4 to 0.6 of the four highest measured constants, those of Nb₂O₅, SrTa₂O₆, LaLuO₃ and a bismuth borate.", "electronic_dielectric_constant": 2.4, "static_dielectric_constant": 6.1, "mean_born_charges_e": {"Ba": 2.65, "O": -1.63, "P": 3.42, "Si": 3.29}}, "run_times": ["r²SCAN+rVV10 relaxation, perturbation theory with a field and Allen–Feldman sums in our DFT code (104 atoms): 564 s on 16 vCPUs (AMD EPYC)."]}